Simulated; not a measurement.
{"formula": "Sc8Fe2Au", "space_group": "C2/m", "property": "a calculation that gave no result", "of": {"calculation": "a Mössbauer calculation", "settings": {"element": "Fe"}}, "method": {"name": "a Mössbauer calculation, for the crystal as relaxed in r²SCAN", "program": "dft"}, "notes": ["The remaining notes are on the crystal's structure and ground state.", "r²SCAN puts the magnetic metals Cr, Fe and Co too low in energy beside many of their compounds, so one that has been made can seem unstable, most of all where that element is among its competing phases.", "r²SCAN can give a metal moments that are too large, or that the real one lacks, and can choose the wrong order."], "structure": {"cell": {"a": 8.017, "b": 12.107, "c": 4.955, "beta": 105.76}, "sites": [["Sc", "4g", 0, 0.234, 0], ["Sc", "4i", 0.3725, 0, 0.1918], ["Sc", "8j", 0.1974, 0.1321, 0.5888], ["Fe", "4h", 0, 0.3151, 0.5], ["Au", "2a", 0, 0, 0]], "relaxed_in": "r²SCAN", "starting_structure": "a calculated one from the Alexandria database"}, "ground_state": {"method": "r²SCAN", "program": "dft", "energy_above_hull_meV_per_atom": 162, "magnetic_order": "antiferromagnetic"}, "notes_on_the_results": {"notes": ["The electrons settled in another state when they were calculated again."]}, "run_times": {"this_calculation": ["r²SCAN single point with electric field gradients, 2 runs (22 atoms, 441 k-points, spin-polarised): 3.5 to 5.7 min each on 16 vCPUs (AMD EPYC).", "r²SCAN single point with electric field gradients (22 atoms, 441 k-points, spin-polarised): 24 min on 32 vCPUs (AMD EPYC).", "Together these used 15 vCPU-hours."]}}